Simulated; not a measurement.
{"formula": "RhSBr", "space_group": "F-43m", "property": "relaxed structure and formation energy", "method": {"name": "r²SCAN", "program": "dft", "known_error": "On oxides and halides in our tests, it missed measured formation enthalpies by 0.07 eV per atom and volumes by 1% on average. Its competing phases and elements may have used any of our builds. Put on one zero, their energies agreed within 0.13 meV per atom in nine of ten, but about one magnetic run in fifty ended in another state."}, "notes": ["A learned potential took the relaxation's first steps, and DFT finished it. No distortion of lower symmetry was looked for, except any that an order of spins or orbitals brings, so the crystal may be unstable against one.", "The hull is built from a list of measured and predicted phases of these elements, in the same method. Most of those were relaxed by a learned potential and then loosely by DFT, which in a few left the potential's cell as it was.", "In our tests the cohesive energies of 22 transition metals missed by 0.4 eV per atom on average, and a compound carries its elements' errors in proportion.", "The formation energy is relative to fcc Rh, orthorhombic S₈ and solid Br₂.", "Our list of phases has no other structure of this formula, so none was compared.", "In our tests on compounds of Rh, Ir, Pd, Pt or Au with oxygen or a halogen, the gap in r²SCAN was typically 30 to 50% narrower than HSE06's, which may itself be too wide."], "values": {"formation_energy_eV_per_atom": -0.605, "energy_above_hull_meV_per_atom": 2, "cohesive_energy_eV_per_atom": 3.85, "band_gap_eV": 1.13, "gap_is_direct": true, "least_direct_gap_eV": 1.13, "density_g_per_cm3": 5.19, "volume_Å3_per_atom": 22.9, "magnetic_order": "none", "dimensions_of_bonding": 3, "is_polar": false, "nearest_neighbours_Å": {"Rh–S": 2.3, "Rh–Br": 2.63}, "neighbours": {"Rh": "3 S at 2.30 Å and 3 Br at 2.63 Å [RhS₃Br₃ octahedron, angles 83 to 96°]", "S": "3 Rh at 2.30 Å", "Br": "3 Rh at 2.63 Å"}, "shortest_distances_of_other_pairs_Å": {"Rh–Rh": 3.43}, "lowest_mixture_of_other_formulas": [{"formula": "Rh2S3", "space_group": "Pbcn", "share_of_atoms": 0.556, "formation_energy_eV_per_atom": -0.626, "structure_is_from": "the Materials Project"}, {"formula": "RhBr3", "space_group": "C2/m", "share_of_atoms": 0.444, "formation_energy_eV_per_atom": -0.582, "structure_is_from": "the Materials Project"}], "energy_above_that_mixture_meV_per_atom": 2}, "structure": {"cell": {"a": 10.32}, "sites": [["Rh", "16e", 0.1175, 0.1175, 0.1175], ["S", "16e", 0.8958, 0.8958, 0.8958], ["Br", "16e", 0.3718, 0.3718, 0.3718]], "relaxed_in": "r²SCAN", "before_relaxation": {"source": "a guess, made by putting other elements into another crystal's structure, and relaxing or resizing it with learned potentials", "space_group": "F-43m", "cell": {"a": 10.371}, "sites": [["Rh", "16e", 0.117, 0.117, 0.117], ["S", "16e", 0.8972, 0.8972, 0.8972], ["Br", "16e", 0.3721, 0.3721, 0.3721]]}}, "notes_on_the_results": {"notes": ["Through its 3 S and 3 Br, Rh shares edges with 6 Rh.", "The relaxed crystal is itself among the listed phases, one built by analogy with a form of MoSBr.", "No moments survive from a start with parallel spins.", "The band gap is direct, at X."]}, "run_times": {"relaxation_and_ground_state": ["The learned potential PET-MAD, first guess at the structure, which DFT may not use (12 atoms): 10 s on 4 vCPUs (Intel Xeon).", "r²SCAN single point, 2 runs (12 atoms): 8 s (5×5×5 k-mesh) and 10 s (3×3×3 k-mesh, spin-polarised) on 4 vCPUs (Intel Xeon).", "r²SCAN relaxation (12 atoms, 3×3×3 k-mesh, 5 steps): 10 s on 4 vCPUs (Intel Xeon).", "r²SCAN single point with band energies, 2 runs (12 atoms, 4×4×4 k-mesh): 8 s (bands at 3 k-points) and 13 s (bands at 22 k-points) on 4 vCPUs (Intel Xeon).", "Together these used 3.9 vCPU-minutes."]}}